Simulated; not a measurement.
{"formula": "K2Zn(H2P2O7)2·2H2O", "space_group": "P-1", "property": "point defect", "of": {"defect": "K on Zn's site"}, "method": {"name": "r²SCAN supercell at one k-point, searched from several starting structures in PBEsol, corrected for its size, and set against HSE06's band edges", "program": "VASP 6.6.1, with our DFT code for the band edges and the permittivity, and pydefect 0.10.1 for the correction"}, "notes": ["Charges from +1 to −1 were calculated, in a supercell of 93 atoms whose images lie 9.6 Å apart. There, at one mean-value k-point, away from Γ, VASP relaxed ten defect structures with PBEsol, and then, with r²SCAN, the best at each charge that the defect held. A relaxation stops, often at its first step in the second functional, once it is predicted to gain under 4 meV more in the first or 8 meV in the second, and that gain is counted. One that runs out of steps may have up to 50 meV left. The size correction (after Kumagai and Oba) uses a static permittivity of 5.1 to 6.6 by axis.", "This K has no valence electron left to give once the defect's charge is −1, so at +1 the further holes are on the host's atoms. Only the nearest neighbours are listed, so longer bonds may be left out.", "The remaining notes are on the crystal's structure and ground state.", "The gap in r²SCAN is typically 20 to 30% too narrow, by our tests."], "caution": "Some of these results are doubtful; see the notes after them.", "values": {"stable_charges": null, "transition_levels": null, "formation_energy_with_fermi_level_at_valence_band_top_eV": null, "formation_energy_with_fermi_level_in_mid_gap_eV": null}, "structure": {"cell": {"a": 6.835, "b": 7.364, "c": 7.549, "alpha": 80.39, "beta": 72.46, "gamma": 82.96}, "sites": [["K", "2i", 0.3898, 0.7611, 0.2008], ["Zn", "1a", 0, 0, 0], ["H", "2i", 0.113, 0.3133, 0.7837], ["H", "2i", 0.1278, 0.1747, 0.642], ["H", "2i", 0.2508, 0.4529, 0.0315], ["H", "2i", 0.4477, 0.2259, 0.4266], ["P", "2i", 0.179, 0.2232, 0.2539], ["P", "2i", 0.2502, 0.6873, 0.7409], ["O", "2i", 0.0487, 0.2084, 0.7657], ["O", "2i", 0.0626, 0.7345, 0.6484], ["O", "2i", 0.2079, 0.1046, 0.1027], ["O", "2i", 0.2432, 0.8242, 0.8697], ["O", "2i", 0.2417, 0.488, 0.8317], ["O", "2i", 0.2661, 0.1433, 0.413], ["O", "2i", 0.2671, 0.4153, 0.1639], ["O", "2i", 0.4343, 0.7099, 0.5591]], "relaxed_in": "r²SCAN", "starting_structure": "a measured one from the Crystallography Open Database"}, "ground_state": {"method": "r²SCAN", "program": "our DFT code", "energy_above_hull_meV_per_atom": 0, "magnetic_order": "none"}, "notes_on_the_results": {"notes": ["The band edges are HSE06's, by our DFT code, 7.1 eV apart. Aligned by the mean electrostatic potential, HSE06's valence-band top lies 0.93 eV below r²SCAN's, and its conduction-band bottom 0.36 eV above r²SCAN's, whose gap is 5.84 eV with the supercell's settings. Unless it is said below, a deep level stays put while those edges move, so its depth changes by that edge's shift.", "The defect's levels aren't settled, since at a charge of 0 a run didn't finish or didn't settle.", "The study goes on without counting those runs of the defect, so none of the numbers below is settled. As the Fermi level rises through the gap, the defect's charge goes from +1 to 0, then −1. (+1/0) isn't settled: it comes out 0.19 eV above the valence-band top and 6.94 eV below the conduction-band bottom, but would move towards the trapped hole's level by as much as that one is too deep. The crossing (+1/−1) doesn't depend on that, and lies 1.15 eV above the valence-band top. (0/−1) lies 2.12 eV above the valence-band top and 5.02 eV below the conduction-band bottom: its hole traps itself on a pair of O that were 2.50 Å apart. That comes from the closed shell's own orbital, counted from the band edge, which avoids the self-interaction that spreads such a carrier. This level moves with that edge, so HSE06's shift is no part of its depth. A missing state could only deepen the acceptor level.", "At a charge of −1, it has 6 O at 2.52 to 2.67 Å and 2 H at 3.03 Å, where Zn had 6 O at 2.08 to 2.11 Å and 2 H at 2.65 Å. At a charge of +1, it has 7 O at 2.60 to 3.07 Å and 2 H at 2.65 Å, where Zn had 6 O at 2.08 to 2.11 Å and 2 H at 2.65 to 2.72 Å, and lies 1.1 Å off the site, and 2 O atoms have moved 1.3 to 1.6 Å off their sites, and two O have formed a bond of 1.48 Å. At a charge of 0 the defect has the trapped hole. It is shared by two O, which close from 2.50 to 2.27 Å and hold 52% and 40% of its orbital. Another bond of 1.03 Å, between one H and one O, lengthens by 0.55 Å. Farther out, one H at 2.59 Å moves most, by 0.61 Å.", "Formation energy, not settled: 1.44 eV with the Fermi level in mid-gap (2.70 eV at the valence-band top and −2.13 eV at the conduction-band bottom), under the conditions of growth that favour the defect most, with chemical potentials, counted from the elements at 0 K, of −3.80 eV for K and −2.84 eV for Zn, in equilibrium with O₂ gas at 1000 K and 1 bar, solid K(H₃PO₄)(H₂PO₄) from the Materials Project, solid KZn₂(HPO₄)(PO₄) from the Materials Project, solid Zn₂P₂O₇ from the Materials Project and solid KH₂PO₄ from the Materials Project. Under the conditions that favour it least, it costs 0.44 eV more. Where the energy is below zero, the defect would form until it had moved the Fermi level.", "At a charge of 0 the defect can capture an electron from the conduction-band bottom, which frees 5.02 eV. Its luminescence isn't settled, since its levels aren't, so these numbers are only for information. The atoms then move, by 3.1 amu^½ Å in mass-weighted distance, and give 1.89 eV to phonons, so the emission peaks at 3.13 eV. Of that relaxation, 0.48 eV is the correction for the cell's size, mostly for the ions' polarisation beyond it. The motion and its forces are only those within the cell. By the forces that set off that motion, the phonons' mean energy is 110 meV, and so the Huang–Rhys factor is 17. That makes the band 1.07 eV wide at half its height in the cold, and 1.09 eV at 300 K. The two states' parabolas cross 1.3 eV up, which is the classical barrier to capture without light. Any error in HSE06's gap passes into these energies.", "At a charge of 0 at least one starting structure didn't settle, or rearranged the whole cell, and is left out."], "on_the_method": {"known_error": "This sort of defect wasn't checked systematically, but donors' levels deeper than 0.1 eV were 0.4 eV from measured ones on average, and anion vacancies' 0.6 eV; formation energies were 0.5 eV off for Schottky and Frenkel pairs, nearly all in halides, and a like calculation of neutral oxygen vacancies was 0.8 eV off."}}, "run_times": {"this_property": ["Our DFT code, r²SCAN single point (31 atoms, 36 k-points): 9 s on 16 vCPUs (AMD EPYC).", "Our DFT code, HSE06 single point with band energies (31 atoms, 3×3×3 k-mesh, bands at 1 k-point): 2.9 min on 16 vCPUs (AMD EPYC).", "Our DFT code, r²SCAN single point with band energies (31 atoms, 60 k-points, bands at 4 k-points): 11 s on 16 vCPUs (AMD EPYC).", "Our DFT code, r²SCAN DFPT Γ-point phonons, permittivity and Born charges with their ground state (31 atoms, 36 k-points, further k-points of its own for the field's response): 97 s on 16 vCPUs (AMD EPYC).", "pydefect, finite-size charge corrections, 17 runs: 2 to 7 s each on 4 vCPUs, summing to 53 s.", "Its runs, timed or not, include those on the perfect crystal, and any on an element, but not those behind its hull of competing phases."]}}